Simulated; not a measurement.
{"formula": "Co2Ni", "space_group": "Cmcm", "property": "magnetocrystalline anisotropy and orbital moments", "method": {"name": "r²SCAN with spin–orbit coupling, in the projected form, by second variation, summed by tetrahedra, without the spins' canting", "program": "dft", "known_error": "On 20 ferromagnetic metals in our tests, given their measured structures and orders, it had the measured easy direction for 16 and the anisotropy constant within a factor of two for 10, but another order can reverse its sign. r²SCAN has no unique form for spins that can tilt. On 60 random magnets with small cells, in the DFT code but with smearing, older PAW data and coarser k-meshes, the spin–orbit part in its multicollinear form, which we trust less, differed from the projected form's by a median of 21%, and had the other sign for 6."}, "notes": ["The anisotropy field is 2K/M, the magnetic hardness is √(K/μ₀M²), and the bound on the energy product is for a coercivity as large as that field.", "The anisotropy is for 0 K, and includes the dipolar energy. We haven't tested the orbital moments against measurements.", "The remaining notes are on the crystal's structure and ground state.", "r²SCAN puts the magnetic metals Cr, Fe and Co too low in energy beside many of their compounds, so one that has been made can seem unstable, most of all where that element is among its competing phases.", "r²SCAN can give a metal moments that are too large, or that the real one lacks, and can choose the wrong order."], "values": {"anisotropy_constant_MJ_per_m3": 1.06, "anisotropy_energy_meV_per_magnetic_atom": 0.07, "easy_axis": "a", "hard_axis": "c", "direction_is_clear_of_the_k_point_error": true, "anisotropy_field_T": 1.7, "magnetic_hardness_parameter": 0.74, "bound_on_the_energy_product_kJ_per_m3": 487, "spin_magnetisation_T": 1.56, "orbital_moments_μB": {"spins along a": {"Co": 0.081, "Ni": 0.041}, "spins along b": {"Co": 0.074, "Ni": 0.043}}}, "structure": {"cell": {"a": 7.41, "b": 4.304, "c": 3.984}, "sites": [["Co", "8g", 0.1675, 0.1626, 0.25], ["Ni", "4c", 0, 0.6608, 0.25]], "relaxed_in": "r²SCAN", "starting_structure": "a calculated one from the Alexandria database"}, "ground_state": {"method": "r²SCAN", "program": "dft", "energy_above_hull_meV_per_atom": 15, "magnetic_order": "ferromagnetic"}, "notes_on_the_results": {"notes": ["Spin–orbit coupling is added to the collinear state by second variation. In r²SCAN the spin moments within atomic spheres are Co 1.93, Ni 0.76 μB. The magnetic atoms are taken to be those of Co and Ni.", "The easiest direction is a. Spins along b cost 0.070 meV per magnetic atom more, and along c, the hardest, 0.088. The barrier between the first two is K = 1.06 MJ/m³, to within about 0.04 from the k-points and how they are summed.", "In meV per magnetic atom, the energy along b less that along a is made of +0.068 from spin–orbit coupling in second variation with smearing, +0.004 from removing the smearing and −0.002 from the dipolar fields between the atoms (without a sample's shape). Half the change in each element's spin–orbit energy is Co +0.089, Ni −0.021. That splits what two elements cause together equally between them, and would add up to the first part if second order were exact.", "Orbital moments are means over a site's atoms, projected on orthogonalised (Löwdin) atomic orbitals, in second variation, and positive where parallel to the atom's spin.", "The dipolar part is summed over the spin density of the run without spin–orbit coupling. It leaves out each atom's field on itself, taking an atom to be all the points that lie nearest to it.", "In its projected form, r²SCAN sees the spin density only along the direction that is being tested, so a tilt of the spins away from that direction has no exchange field. Symmetry lets the spins cant when they lie along some of these directions. The projected form leaves out the energy of that canting, which can exceed the whole anisotropy, and reverse its sign.", "The finest k-mesh has 6,000 points. The directions' energies are summed on it by tetrahedra, which have no smearing but converge more slowly with the k-mesh. The density, the spin and orbital moments and the elements' shares have a Gaussian smearing of 0.1 eV. The PAW data and the cutoff, of 561 eV, are the defaults of the DFT code."]}, "run_times": {"this_property": ["r²SCAN single point (6 atoms, 750 k-points, spin-polarised): 21 s on 4 vCPUs (Intel Xeon).", "NumPy and SciPy, dipolar sum over the spin density: 2 s on 4 vCPUs (Intel Xeon).", "r²SCAN single point with force-theorem magnetic anisotropy, continued from the converged state (6 atoms, 750 k-points, 6,000-point k-mesh for the non-self-consistent bands, spin-polarised): 3.5 min on 4 vCPUs (Intel Xeon).", "Together these used 16 vCPU-minutes."]}}